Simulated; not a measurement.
{"formula": "InSn2S3", "space_group": "Immm", "property": "relaxed structure and formation energy", "method": {"name": "r²SCAN", "program": "dft", "known_error": "On compounds other than oxides and halides in our tests, it missed measured formation enthalpies by 0.06 eV per atom and volumes by 1.6% on average. Its competing phases and elements may have used any of our builds. Put on one zero, their energies agreed within 0.13 meV per atom in nine of ten, but about one magnetic run in fifty ended in another state."}, "notes": ["A learned potential took the relaxation's first steps, and DFT finished it. No distortion of lower symmetry was looked for, except any that an order of spins or orbitals brings, so the crystal may be unstable against one.", "The values with spin–orbit coupling rest on a further run, with no atom moved. All the others leave it out.", "The hull is built from a list of measured and predicted phases of these elements, in the same method. Most of those were relaxed by a learned potential and then loosely by DFT, which in a few left the potential's cell as it was.", "The states at the Fermi level are averaged over about 0.1 eV.", "A label such as S1 counts that element's sites, in the structure's order.", "Our list of phases has no other structure of this formula, so none was compared."], "structure": {"cell": {"a": 4.064, "b": 5.731, "c": 12.289}, "sites": [["In", "2a", 0, 0, 0], ["Sn", "4i", 0, 0, 0.3322], ["S", "2d", 0.5, 0, 0.5], ["S", "4j", 0.5, 0, 0.164]], "relaxed_in": "r²SCAN", "before_relaxation": {"source": "a calculated one from the Alexandria database", "space_group": "Immm", "cell": {"a": 4.122, "b": 5.747, "c": 12.323}, "sites": [["In", "2a", 0, 0, 0], ["Sn", "4i", 0, 0, 0.3319], ["S", "2d", 0.5, 0, 0.5], ["S", "4j", 0.5, 0, 0.1656]]}}, "values": {"formation_energy_eV_per_atom": -0.423, "energy_above_hull_meV_per_atom": 146, "cohesive_energy_eV_per_atom": 3.39, "band_gap_eV": 0.0, "states_at_fermi_level_per_eV_per_atom": 0.22, "unenhanced_sommerfeld_coefficient_mJ_per_K2_per_mol_of_atoms": 0.52, "density_g_per_cm3": 5.2, "volume_Å3_per_atom": 23.85, "magnetic_order": "none", "formation_energy_with_spin_orbit_eV_per_atom": -0.413, "band_gap_with_spin_orbit_eV": 0.0, "states_at_fermi_level_with_spin_orbit_per_eV_per_atom": 0.22, "dimensions_of_bonding": 3, "is_polar": false, "nearest_neighbours_Å": {"In–S": 2.86, "Sn–S": 2.87}, "neighbours": {"In": "6 S (4 at 2.86 and 2 at 2.87 Å) [InS₆ octahedron]", "Sn": "6 S (2 at 2.87 and 4 at 2.90 Å) [SnS₆ octahedron]", "S1": "2 In at 2.87 Å and 4 Sn at 2.90 Å", "S2": "2 In at 2.86 Å and 4 Sn (2 at 2.87 and 2 at 2.90 Å)"}, "lowest_mixture_of_other_formulas": [{"formula": "SnS", "space_group": "Pnma", "share_of_atoms": 0.611, "formation_energy_eV_per_atom": -0.488, "structure_is_from": "the Materials Project"}, {"formula": "In4SnS4", "space_group": "Pa-3", "share_of_atoms": 0.25, "formation_energy_eV_per_atom": -0.658, "structure_is_from": "the Materials Project"}, {"formula": "In2S3", "space_group": "I4_1/amd", "share_of_atoms": 0.139, "formation_energy_eV_per_atom": -0.767, "structure_is_from": "the Materials Project"}], "energy_above_that_mixture_meV_per_atom": 146}, "notes_on_the_results": {"notes": ["Through its 6 S, In shares edges with 2 In and 10 Sn, and corners with 2 In (In–S–In 180°) and 4 Sn. Through its 6 S, Sn shares edges with 5 In and 7 Sn, and corners with 2 In and 4 Sn (Sn–S–Sn 178 to 180°).", "The formation energy is relative to tetragonal In, grey Sn and orthorhombic S₈.", "No lower state came from starting with parallel or opposed spins."]}, "run_times": {"relaxation_and_ground_state": ["The learned potential PET-MAD, first guess at the structure, which DFT may not use (6 atoms): 15 s on 4 vCPUs (AMD EPYC).", "r²SCAN single point, 7 runs: from 6 s (6 atoms, 240 k-points, light settings) to 19 s (12 atoms, 120 k-points, spin-polarised, light settings) on 4 vCPUs (AMD EPYC), summing to 70 s.", "r²SCAN single point, 3 runs (12 atoms, spin-polarised, light settings): from 7 s (120 k-points) to 9 s (144 k-points) on 16 vCPUs (AMD EPYC), summing to 24 s.", "r²SCAN relaxation (6 atoms, 243 k-points, 5 steps): 19 s on 4 vCPUs (AMD EPYC).", "r²SCAN relaxation (6 atoms, 576 k-points, 6 steps): 11 s on 16 vCPUs (AMD EPYC).", "r²SCAN single point with band energies (6 atoms, 320 k-points, bands at 249 k-points): 8 s on 16 vCPUs (AMD EPYC).", "r²SCAN single point with density of states (6 atoms, 135 k-points, 1,080-point k-mesh for the density of states): 12 s on 4 vCPUs (AMD EPYC).", "r²SCAN+SOC single point with density of states (6 atoms, 135 k-points, 1,080-point k-mesh for the density of states): 14 s on 16 vCPUs (AMD EPYC).", "Together these used 23 vCPU-minutes."]}}